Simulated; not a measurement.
{"formula": "CoP2O7", "space_group": "P-1", "property": "relaxed structure and formation energy", "method": {"name": "r²SCAN+U (U = 2.3 eV on Co)", "program": "dft", "known_error": "On oxides and halides with a U in our tests, it missed measured formation enthalpies by 0.03 eV per atom and volumes by 1% on average. Its competing phases and elements may have used any of our builds. Put on one zero, their energies agreed within 0.13 meV per atom in nine of ten, but about one magnetic run in fifty ended in another state."}, "notes": ["The hull is built from a list of measured and predicted phases of these elements, in the same method. Most of those were relaxed by a learned potential and then loosely by DFT, which in a few left the potential's cell as it was.", "The energies of the metals with a U, and of O₂, F₂ and Cl₂, each have a shift that is fitted to measured formation enthalpies.", "A label such as P1 counts that element's sites, in the structure's order.", "The formation energy is relative to Co's fitted energy, black P (measured enthalpies usually start from red P or else from white P, which lies higher) and O₂'s fitted energy.", "Its gap is called direct or indirect in the zone of the magnetic cell, which is twice as large as the crystal's primitive cell and folds its bands.", "In our tests on oxides, the gap in r²SCAN with a U missed measured ones by 0.5 eV on average, and was about as often too wide as too narrow.", "r²SCAN+U can choose the wrong magnetic order, or give one to a crystal that really has none."], "caution": "Some of these results are doubtful; see the notes after them.", "values": {"formation_energy_eV_per_atom": -1.885, "energy_above_hull_meV_per_atom": 123, "band_gap_eV": 1.4, "gap_is_direct": false, "least_direct_gap_eV": 1.44, "density_g_per_cm3": 3.29, "volume_Å3_per_atom": 11.75, "magnetic_order": "antiferromagnetic", "kind_of_order_is_decided_in_this_method": true, "net_moment_μB_per_formula_unit": 0.0, "dimensions_of_bonding": 3, "is_polar": false, "nearest_neighbours_Å": {"P–O": 1.52, "Co–O": 1.85}, "neighbours": {"Co": "6 O (1 at 1.85, 4 at 1.86 and 1 at 1.87 Å) [CoO₆ octahedron]", "P1 and P2": "4 O at 1.52 to 1.57 Å", "O1, O2, O3, O5, O6 and O7": "1 P at 1.52 Å and 1 Co at 1.85 to 1.87 Å (P–O–Co 131 to 134°)", "O4": "2 P at 1.57 Å (171° apart)"}, "lowest_mixture_of_other_formulas": [{"formula": "CoP2O6", "space_group": "C2/c", "share_of_atoms": 0.9, "formation_energy_eV_per_atom": -2.231, "structure_is_from": "the Materials Project"}, {"formula": "O2", "share_of_atoms": 0.1}], "energy_above_that_mixture_meV_per_atom": 123}, "structure": {"cell": {"a": 4.72, "b": 6.676, "c": 8.177, "alpha": 65.84, "beta": 89.98, "gamma": 89.97}, "sites": [["Co", "2i", 0.2498, 0.2432, 0.2471], ["P", "2i", 0.2513, 0.0849, 0.6617], ["P", "2i", 0.2523, 0.4278, 0.833], ["O", "2i", 0.0605, 0.9751, 0.3361], ["O", "2i", 0.0693, 0.6199, 0.7134], ["O", "2i", 0.3784, 0.1949, 0.4745], ["O", "2i", 0.2583, 0.2709, 0.7328], ["O", "2i", 0.1243, 0.2947, 1.017], ["O", "2i", 0.4384, 0.511, 0.159], ["O", "2i", 0.4333, 0.8986, 0.791]], "relaxed_in": "r²SCAN+U (U = 2.3 eV on Co)", "before_relaxation": {"source": "a calculated one from the Alexandria database", "space_group": "P-1", "cell": {"a": 5.238, "b": 6.718, "c": 8.467, "alpha": 70.79, "beta": 87.99, "gamma": 86.66}, "sites": [["Co", "2i", 0.2418, 0.2101, 0.2264], ["P", "2i", 0.2289, 0.1153, 0.6599], ["P", "2i", 0.2797, 0.4454, 0.817], ["O", "2i", 0.0122, 0.9714, 0.2408], ["O", "2i", 0.0505, 0.602, 0.7997], ["O", "2i", 0.2156, 0.136, 0.4773], ["O", "2i", 0.2537, 0.3501, 0.6664], ["O", "2i", 0.2719, 0.2609, 0.9803], ["O", "2i", 0.4693, 0.4452, 0.2161], ["O", "2i", 0.4704, 0.9873, 0.7406]]}}, "notes_on_the_results": {"notes": ["A learned potential took the first steps in at least one of the crystal's relaxations, and DFT finished the one that gave this structure. No distortion of lower symmetry was looked for, except any that an order of spins or orbitals brings, so the crystal may be unstable against one.", "The crystal's relaxation moved far from the starting structure.", "Through its 6 O, Co shares corners with 6 P. Through its 4 O, each P shares corners with 3 Co and 1 P (P–O–P 171°).", "Occupations of the d shells' natural orbitals, out of 1 for each spin, with U = 2.3 eV on Co: Co, majority 1.00 × 3, 0.51 × 2 and minority 0.99 × 2, 0.37 × 2, 0.23.", "The electrons with a U may settle in several states, and this is the lowest that a search found in this cell.", "In r²SCAN+U, the closest state found with a higher spin on all of its Co lies 117 meV per such Co above the ground state. The balance between spin states depends strongly on the U, so the real crystal may be in another.", "Its competing phases had fewer starts in their searches, so one with Co may have a lower state too, which would raise the energy above the hull."]}, "run_times": {"relaxation_and_ground_state": ["The learned potential PET-OMat, first guess at the structure, which DFT may not use (20 atoms): 18 s on 4 vCPUs (AMD EPYC).", "r²SCAN+U single point, 56 runs: from 6 s (20 atoms, 120 k-points, light settings) to 3.7 min (80 atoms, 96 k-points, spin-polarised) on 16 vCPUs (AMD EPYC), summing to 30 min.", "r²SCAN+U single point, 2 runs (20 atoms, 24 k-points, spin-polarised, light settings): 17 to 18 s each on 4 vCPUs (AMD EPYC).", "r²SCAN+U search for the lowest filling of the orbitals, 4 runs (20 atoms, 12 k-points, spin-polarised, light settings): 30 s to 6.3 min each on 4 vCPUs, summing to 13 min.", "r²SCAN+U search for the lowest filling of the orbitals, 2 runs (40 atoms, 8 k-points, spin-polarised, light settings): 19 to 23 s each on 16 vCPUs.", "r²SCAN+U relaxation, 14 runs: from 11 s (20 atoms, 180 k-points, 2 steps) to 3.9 min (40 atoms, 80 k-points, spin-polarised, 11 steps) on 16 vCPUs (AMD EPYC), summing to 25 min.", "r²SCAN+U relaxation, 2 runs (20 atoms, 72 k-points, spin-polarised): 54 s (2 steps) and 11 min (21 steps) on 4 vCPUs (Intel Xeon).", "r²SCAN+U relaxation, 7 runs (spin-polarised): from 19 s (20 atoms, 45 k-points, 2 steps) to 8.0 min (20 atoms, 160 k-points, 24 steps) on 16 vCPUs (Intel Xeon), summing to 16 min.", "r²SCAN+U single point, 3 runs (20 atoms): from 12 s (45 k-points, light settings) to 28 s (45 k-points, spin-polarised) on 4 vCPUs (Intel Xeon), summing to 60 s.", "r²SCAN+U single point, 37 runs (spin-polarised): from 7 s (20 atoms, 48 k-points, light settings) to 65 s (40 atoms, 80 k-points) on 16 vCPUs (Intel Xeon), summing to 15 min.", "r²SCAN+U single point with band energies, 3 runs (40 atoms, 80 k-points, spin-polarised): from 60 s (bands at 71 k-points) to 92 s (bands at 119 k-points) on 16 vCPUs (Intel Xeon), summing to 3.5 min.", "Together these used 26 vCPU-hours."]}}